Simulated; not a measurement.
{"formula": "K2Pu2ZrSe6", "space_group": "C2/m", "property": "orbital make-up of the electronic states", "method": {"name": "r²SCAN+rVV10, with Löwdin's projections of the states", "program": "our DFT code", "known_error": "In our tests on 61 crystals, our DFT code and VASP agreed within 0.05 eV on a centre and 1 point on a share nine times in ten, but another choice of orbitals often changes a share by 10 to 60% of itself, and typically moves a centre by 0.1 eV, or by 0.3 for an early metal's d and 0.7 for a metal's p."}, "notes": ["Our DFT code projects the states on free atoms' orbitals, made orthogonal by Löwdin's method, and our own script averages over energy, so counts and shares are approximate.", "A shell's centre is the mean energy of the middle 80% of its filled states, over all its element's atoms, and its marks are the means around their 10% and 90% points. Its count includes its share of the bonds, so a formally empty shell has one too.", "Energies are from the valence-band top, and states are counted down to −12 eV, or −17 for K 3p, Pu 6d, Zr 4d and Se 4p. A shell may have gaps between its marks, so its centre is a mean and needn't be a level. Weight in a distant band can pull a mark far out, and the centre too.", "In reality the 5f states of Pu are much changed by spin–orbit coupling and by correlation, which are left out, so their figures are only a rough guide.", "The shares of the highest filled and the lowest empty state are means over any states that are degenerate with them. Those within 0.3 eV can differ, since a flatter band nearby can outweigh that state.", "The rest of the states lies in shells that aren't named, such as most elements' outer s, or in no orbital, as between the atoms. Most metals' empty p shells aren't projected on, so their neighbours' counts and shares take in part of that weight.", "The d shell of Pu is wide enough to take in part of the neighbours' states, so its weight in the filled states can be too high.", "These states are calculated without spin–orbit coupling, which would split Se 4p.", "The remaining notes are on the crystal's structure and ground state.", "A partly filled 5f shell has several states in r²SCAN, and a calculation can end in one that is up to 0.1 eV per atom above the lowest, with another gap and another ranking of the magnetic orders.", "r²SCAN puts the filled 5f levels of plutonium too high and the empty ones too low, so the real gap may be much wider than r²SCAN's.", "r²SCAN+rVV10 can choose the wrong magnetic order, or give one to a crystal that really has none."], "caution": "The crystal's structure or ground state is in some doubt; see the notes after the results.", "values": {"filled_shells": {"K 3p": {"electrons_per_atom": 6.0, "centre_eV": -14.33, "lower_mark_eV": -14.4, "upper_mark_eV": -14.1}, "Pu 6d": {"electrons_per_atom": 2.0, "centre_eV": null, "lower_mark_eV": null, "upper_mark_eV": -2.1}, "Pu 5f": {"electrons_per_atom": 5.3, "centre_eV": -0.88, "lower_mark_eV": -2.1, "upper_mark_eV": -0.3}, "Zr 4d": {"electrons_per_atom": 2.6, "centre_eV": null, "lower_mark_eV": null, "upper_mark_eV": -2.2}, "Se 4p": {"electrons_per_atom": 4.6, "centre_eV": -2.77, "lower_mark_eV": -4.0, "upper_mark_eV": -1.7}}, "shares_within_0.3_eV_of_the_valence_band_top_percent": {"Pu 5f": 88, "Se 4p": 10, "Pu 6d": 1, "Zr 4d": 1, "the rest": 1}, "shares_within_0.3_eV_of_the_conduction_band_bottom_percent": {"Pu 5f": 85, "Zr 4d": 6, "Se 4p": 4, "Pu 6d": 3, "the rest": 2}, "shares_of_the_highest_filled_state_percent": {"Se 4p": 50, "Pu 5f": 47, "Pu 6d": 2, "the rest": 1}, "shares_of_the_lowest_empty_state_percent": {"Pu 5f": 58, "Zr 4d": 27, "Pu 6d": 7, "Se 4p": 5, "the rest": 3}, "other_spins_edge_below_the_valence_band_top_eV": 1.28, "other_spins_edge_above_the_conduction_band_bottom_eV": 0.47, "top_and_bottom_have_opposite_spins": false}, "structure": {"cell": {"a": 7.231, "b": 12.281, "c": 8.008, "beta": 107.86}, "sites": [["K", "4g", 0, 0.1714, 0], ["Pu", "4h", 0, 0.3333, 0.5], ["Zr", "2c", 0, 0, 0.5], ["Se", "4i", 0.2415, 0, 0.298], ["Se", "8j", 0.2274, 0.1563, 0.7039]], "relaxed_in": "r²SCAN+rVV10", "starting_structure": "a calculated one from the Alexandria database"}, "ground_state": {"method": "r²SCAN+rVV10", "program": "our DFT code", "energy_above_hull_meV_per_atom": 16, "magnetic_order": "ferromagnetic", "kind_of_order_is_decided_in_this_method": false}, "notes_on_the_results": {"notes": ["Part of Pu 6d lies far down, among the s bands, which pull its lower mark down to −12.8 eV, and can pull its centre too, which comes out at −4.76 eV, so neither is given as a value.", "Part of Zr 4d lies far down, among the s bands, which pull its lower mark down to −8.6 eV, and can pull its centre too, which comes out at −3.44 eV, so neither is given as a value.", "The highest energy at which K 3p holds most of the states is −14.24 eV, and the next band begins 0.65 eV above that.", "The remaining notes are on the crystal's structure and ground state.", "The ground state's moments on plutonium are the spins alone, without the orbital moments that spin–orbit coupling brings. The real moments on plutonium, and their order, may be quite different, or they may vanish.", "The magnetic order is undecided, since the lowest states are too close to rank with confidence."]}, "run_times": {"this_property": ["Our DFT code, r²SCAN+rVV10 single point with density of states (11 atoms, 100 k-points, 648-point k-mesh for the density of states, spin-polarised): 2.8 min on 16 vCPUs (Intel Xeon)."]}}